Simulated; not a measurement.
{"formula": "Hf5Ru3", "space_group": "P4/mmm", "property": "relaxed structure and formation energy", "method": {"name": "r²SCAN", "program": "dft", "known_error": "On alloys and other crystals with few anions or none in our tests, it missed measured formation enthalpies by 0.05 eV per atom and volumes by 1.5% on average. Its competing phases and elements may have used any of our builds. Put on one zero, their energies agreed within 0.13 meV per atom in nine of ten, but about one magnetic run in fifty ended in another state."}, "notes": ["A learned potential took the relaxation's first steps, and DFT finished it. No distortion of lower symmetry was looked for, except any that an order of spins or orbitals brings, so the crystal may be unstable against one.", "The values with spin–orbit coupling rest on a further run, with no atom moved. All the others leave it out.", "The hull is built from a list of measured and predicted phases of these elements, in the same method. Most of those were relaxed by a learned potential and then loosely by DFT, which in a few left the potential's cell as it was.", "In our tests the cohesive energies of 22 transition metals missed by 0.4 eV per atom on average, and a compound carries its elements' errors in proportion.", "The states at the Fermi level are averaged over about 0.1 eV.", "A label such as Hf1 counts that element's sites, in the structure's order.", "The formation energy is relative to hcp Hf and hcp Ru.", "Our list of phases has no other structure of this formula, so none was compared."], "values": {"formation_energy_eV_per_atom": -0.603, "energy_above_hull_meV_per_atom": 45, "cohesive_energy_eV_per_atom": 6.94, "band_gap_eV": 0.0, "states_at_fermi_level_per_eV_per_atom": 0.61, "unenhanced_sommerfeld_coefficient_mJ_per_K2_per_mol_of_atoms": 1.44, "density_g_per_cm3": 13.78, "volume_Å3_per_atom": 18.02, "magnetic_order": "none", "formation_energy_with_spin_orbit_eV_per_atom": -0.611, "band_gap_with_spin_orbit_eV": 0.0, "states_at_fermi_level_with_spin_orbit_per_eV_per_atom": 0.63, "dimensions_of_bonding": 3, "is_polar": false, "nearest_neighbours_Å": {"Hf–Ru": 2.8}, "neighbours": {"Hf1": "8 Ru at 2.80 Å and 6 Hf (2 at 3.22 and 4 at 3.24 Å)", "Hf2": "4 Ru at 2.80 Å and 9 Hf (4 at 3.07, 1 at 3.22 and 4 at 3.24 Å)", "Hf3": "4 Ru at 2.80 Å and 9 Hf (4 at 3.07, 1 at 3.21 and 4 at 3.24 Å)", "Ru1": "8 Hf at 2.80 Å and 4 Ru at 3.24 Å", "Ru2": "8 Hf at 2.80 Å and 5 Ru (1 at 3.21 and 4 at 3.24 Å)"}, "lowest_mixture_of_other_formulas": [{"formula": "HfRu", "space_group": "Pm-3m", "share_of_atoms": 0.75, "formation_energy_eV_per_atom": -0.864, "structure_is_from": "the Materials Project"}, {"formula": "Hf", "share_of_atoms": 0.25}], "energy_above_that_mixture_meV_per_atom": 45}, "structure": {"cell": {"a": 3.241, "c": 13.72}, "sites": [["Hf", "1a", 0, 0, 0], ["Hf", "2g", 0, 0, 0.2344], ["Hf", "2h", 0.5, 0.5, 0.3831], ["Ru", "1b", 0, 0, 0.5], ["Ru", "2h", 0.5, 0.5, 0.1168]], "relaxed_in": "r²SCAN", "before_relaxation": {"source": "a calculated one from the Alexandria database", "space_group": "P4/mmm", "cell": {"a": 3.249, "c": 13.777}, "sites": [["Hf", "1a", 0, 0, 0], ["Hf", "2g", 0, 0, 0.2349], ["Hf", "2h", 0.5, 0.5, 0.3828], ["Ru", "1b", 0, 0, 0.5], ["Ru", "2h", 0.5, 0.5, 0.117]]}}, "notes_on_the_results": {"notes": ["The relaxed crystal is itself among the listed phases, one from Alexandria.", "No lower state came from starting with parallel or opposed spins."]}, "run_times": {"relaxation_and_ground_state": ["The learned potential PET-MAD, first guess at the structure, which DFT may not use (8 atoms): 10 s on 4 vCPUs (Intel Xeon).", "r²SCAN single point, 11 runs: from 12 s (8 atoms, 64 k-points, spin-polarised) to 1.7 min (16 atoms, 128 k-points, spin-polarised, light settings) on 4 vCPUs, summing to 6.0 min.", "r²SCAN relaxation (8 atoms, 256 k-points, 5 steps): 20 s on 4 vCPUs (Intel Xeon 6975P-C).", "r²SCAN single point with band energies (8 atoms, 288 k-points, bands at 169 k-points): 29 s on 4 vCPUs (Intel Xeon 6975P-C).", "r²SCAN single point with density of states (8 atoms, 243 k-points, 1,944-point k-mesh for the density of states): 9 s on 4 vCPUs (AMD EPYC 9R45).", "r²SCAN+SOC single point with density of states (8 atoms, 243 k-points, 1,944-point k-mesh for the density of states): 55 s on 16 vCPUs (AMD EPYC).", "Together these used 43 vCPU-minutes."]}}